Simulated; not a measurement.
{"material": "amorphous Zn₀.₈Si₀.₂O₀.₈₇N₀.₂₂ on GaN", "family": "amorphous insulators on GaN and silicon carbide", "design": {"channel": "GaN", "host": "Zn", "guest": "Si", "share": 0.2, "nitrogen": 0.2}, "what": "band alignment of amorphous Zn₀.₈Si₀.₂O₀.₈₇N₀.₂₂ on GaN(0001)", "method": "The line-up is the mean of 10 stacks in r²SCAN, and the insulator's edges are the median of 6 vibrating cells in dielectric-dependent PBE0. All were quenched with the learned potential PET-MAD. The channel's edges are HSE06's, with spin–orbit coupling. The code is our DFT code, but for the channel's lattice and spin–orbit shift and the permittivity, which are VASP's. The interfaces are abrupt, with no interlayer. A stack has a gap if r²SCAN gives it over 0.3 eV at its one k-point. The others are averaged in, and the barriers are unsound if they are the majority. The optical permittivity is from r²SCAN in VASP.", "check_against_measurements": {"summary": "Barriers for holes were compared with 18 photoemission values from three groups, mostly of simple oxides on GaN. A change of insulator within one group's values was 0.63 eV off, against 1.03 eV for predicting no change, but among the metal oxides alone it was hardly better than predicting no change. Barriers for electrons failed the same check (1.6 eV off, no better than no change), and oxynitrides, the interface's own dipole and the other properties are unchecked.", "properties": {"barrier for holes": {"bar": "missed, with an error in a change of 0.63 eV, where 0.5 was allowed and predicting no change gives 1.03", "least_change_taken_as_resolved": "0.65 eV"}}, "failed": {"barrier for electrons": "an error in a change of 1.63 eV, against a bar of 0.50 and 1.60 for predicting no change"}}, "known_limit": "Against 12 measured cases on GaN and SiC, ten of this method's conduction edges were within about 0.8 eV, as often high as low. MgO's was about 3 eV too low, and that of an oxide of Al and Ti 1.5 eV too high. So a change in the barrier for electrons between insulators was no better than predicting none.", "caveats": ["By our own rule, a cell is partly crystallised if its cations' strongest Bragg peak is over half a perfect crystal's. Glassy ones have 0.15 to 0.4 of it, and some lie between.", "The hybrid's gaps of these glasses can miss those of real films by about 2 eV either way. Silica's is 9.9 eV against a measured 8.9 (Afanas'ev and Stesmans, 2000), and MgO's barriers on GaN are 2.3 eV for holes and 0.1 for electrons, against a measured 1.2 and 2.8 (Supardan and colleagues, 2019)."], "against_photoemission": "This very pair wasn't compared. In the check's ZnO on GaN, the barrier for holes is 0.71 eV below one group's measured value. Nitrogen moves the valence edge, and this design may miss by another amount.", "percent_of_stacks_with_a_gap": 100.0, "channel_gap_ev": 3.154, "values": {"electron_barrier_ev": 0.529, "hole_barrier_ev": -0.146, "insulator_gap_ev": 3.537, "density_g_cm3": 4.343, "optical_permittivity": 3.645}, "standard_errors_of_sampling": {"electron_barrier_ev": 0.121, "hole_barrier_ev": 0.172, "insulator_gap_ev": 0.166, "density_g_cm3": 0.077, "optical_permittivity": 0.084}, "partly_crystallised_but_counted_with_the_rest": {"stacks": "0 of 10", "cells_of_the_glass": "0 of 6"}, "definitions": "The barrier for holes is the channel's valence edge less the insulator's, and that for electrons is the insulator's conduction edge less the channel's. By our own rule, the glass's valence edge passes over one filled level for every 20 anions, which in oxides usually puts it 0.2 to 0.7 eV under the highest, and with nitrogen can put it further. Its conduction edge passes over up to as many empty levels that are spread over fewer than ten atoms.", "run_times": ["r²SCAN and HSE06 on the channel's crystal in our DFT code (4 atoms): 11 s on 16 vCPUs (Intel Xeon).", "melt, quench and vibrations of the glass with PET-MAD, 6 runs (136 atoms): 2,108 to 3,114 s each on 4 vCPUs (AMD EPYC, Intel Xeon).", "r²SCAN relaxation of the glass in our DFT code, 6 runs (136 atoms): 397 to 1,046 s each on 16 vCPUs (AMD EPYC, Intel Xeon).", "levels of the glass in our DFT code, once with HSE06 and twice with dielectric-dependent PBE0, 6 runs (136 atoms): 532 to 1,501 s each on 16 vCPUs (AMD EPYC, Intel Xeon).", "melt and quench of the insulator on the channel with PET-MAD, 10 runs (323 atoms): 772 to 1,917 s each on 16 vCPUs (AMD EPYC, Intel Xeon).", "r²SCAN relaxation of the stack in our DFT code, 10 runs (413 atoms): 379 to 1,086 s each on 16 vCPUs (AMD EPYC, Intel Xeon)."]}